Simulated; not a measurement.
{"formula": "Rb2KCu2Cl7", "space_group": "I4/mmm", "property": "relaxed structure and formation energy", "method": {"name": "r²SCAN+rVV10", "program": "dft"}, "notes": ["A learned potential took the relaxation's first steps, and DFT finished it. No distortion of lower symmetry was looked for, except any that an order of spins or orbitals brings, so the crystal may be unstable against one.", "The hull is built from a list of measured and predicted phases of these elements, in the same method. Most of those were relaxed by a learned potential and then loosely by DFT, which in a few left the potential's cell as it was.", "In our tests the cohesive energies of 22 transition metals missed by 0.4 eV per atom on average, and a compound carries its elements' errors in proportion.", "The states at the Fermi level are averaged over about 0.1 eV.", "A label such as Cl1 counts that element's sites, in the structure's order.", "The formation energy is relative to bcc Rb, bcc K, fcc Cu and Cl₂ molecules.", "Our list of phases has no other structure of this formula, so none was compared."], "caution": "Some of these results are doubtful; see the notes after them.", "values": {"formation_energy_eV_per_atom": -1.569, "energy_above_hull_meV_per_atom": 22, "cohesive_energy_eV_per_atom": 3.24, "band_gap_eV": 0.0, "states_at_fermi_level_per_eV_per_atom": 0.21, "unenhanced_sommerfeld_coefficient_mJ_per_K2_per_mol_of_atoms": 0.49, "density_g_per_cm3": 3.33, "volume_Å3_per_atom": 24.3, "magnetic_order": "none", "list_of_orders": [{"order": "spins opposed in none of the Cu–Cu pairs at 4.77 Å, half at 4.81 Å and half at 8.54 Å (0.2 μB on Cu)", "energy_meV_per_magnetic_atom": -3.2}, {"order": "spins opposed in all of the Cu–Cu pairs at 4.77 Å, none at 4.81 Å and none at 8.54 Å (0.4 μB on Cu)", "energy_meV_per_magnetic_atom": -2.6}, {"order": "spins opposed in all of the Cu–Cu pairs at 4.77 Å, none at 4.81 Å and all at 8.54 Å (0.4 μB on Cu)", "energy_meV_per_magnetic_atom": -2.4}, {"order": "no moments", "energy_meV_per_magnetic_atom": 0}], "dimensions_of_bonding": 3, "is_polar": false, "nearest_neighbours_Å": {"Cu–Cl": 2.38, "Rb–Cl": 3.26, "K–Cl": 3.32}, "neighbours": {"Rb": "9 Cl (1 at 3.26, 4 at 3.31 and 4 at 3.41 Å)", "K": "12 Cl (8 at 3.32 and 4 at 3.40 Å) [KCl₁₂ cuboctahedron]", "Cu": "6 Cl (1 at 2.38, 1 at 2.39 and 4 at 2.41 Å) [CuCl₆ octahedron]", "Cl1": "2 Cu at 2.38 Å (180° apart) and 4 K at 3.40 Å", "Cl2": "1 Cu at 2.39 Å and 5 Rb (1 at 3.26 and 4 at 3.41 Å)", "Cl3": "2 Cu at 2.41 Å (175° apart), 2 Rb at 3.31 Å and 2 K at 3.32 Å"}, "lowest_mixture_of_other_formulas": [{"formula": "RbCuCl3", "space_group": "I4/mcm", "share_of_atoms": 0.833, "formation_energy_eV_per_atom": -1.451, "structure_is_from": "the Materials Project"}, {"formula": "KCl", "space_group": "Fm-3m", "share_of_atoms": 0.167, "formation_energy_eV_per_atom": -2.288, "structure_is_from": "the Materials Project"}], "energy_above_that_mixture_meV_per_atom": 22}, "structure": {"cell": {"a": 4.81, "c": 25.202}, "sites": [["Rb", "4e", 0, 0, 0.1809], ["K", "2a", 0, 0, 0], ["Cu", "4e", 0, 0, 0.4054], ["Cl", "2b", 0, 0, 0.5], ["Cl", "4e", 0, 0, 0.3105], ["Cl", "8g", 0, 0.5, 0.0906]], "relaxed_in": "r²SCAN+rVV10", "before_relaxation": {"source": "a calculated one from the Alexandria database", "space_group": "I4/mmm", "cell": {"a": 4.93, "c": 25.579}, "sites": [["Rb", "4e", 0, 0, 0.1801], ["K", "2a", 0, 0, 0], ["Cu", "4e", 0, 0, 0.4061], ["Cl", "2b", 0, 0, 0.5], ["Cl", "4e", 0, 0, 0.3122], ["Cl", "8g", 0, 0.5, 0.0902]]}}, "notes_on_the_results": {"notes": ["Through its 6 Cl, Cu shares corners with 5 Cu (Cu–Cl–Cu 175 to 180°). That count leaves out Rb and K.", "This is the lowest state found from nine collinear starts. The list's distances and energies, per Cu, are from rougher runs with fewer k-points, on the structure relaxed from parallel spins. The differences below zero are too small for those runs to tell, and the lowest had no final run.", "By the formula's charges, there are holes on its Cu or its anions, which r²SCAN+rVV10 may spread too far. So the real crystal may have moments or a gap, as most other salts with such holes do in our calculations."], "on_the_method": {"known_error": "On compounds with a large volume per atom in our tests, it missed measured formation enthalpies by 0.06 eV per atom and volumes by 1.7% on average. Its competing phases and elements may have used any of our builds. Put on one zero, their energies agreed within 0.13 meV per atom in nine of ten, but about one magnetic run in fifty ended in another state."}}, "run_times": {"relaxation_and_ground_state": ["The learned potential PET-MAD, first guess at the structure, which DFT may not use (12 atoms): 14 s on 4 vCPUs (AMD EPYC).", "r²SCAN+rVV10 single point, 9 runs (12 atoms): from 9 s (100 k-points, light settings) to 39 s (100 k-points, spin-polarised, light settings) on 4 vCPUs (Intel Xeon), summing to 3.6 min.", "r²SCAN+rVV10 single point, 13 runs: from 7 s (24 atoms, 50 k-points, spin-polarised, light settings) to 43 s (24 atoms, 100 k-points, spin-polarised, light settings) on 16 vCPUs, summing to 3.8 min.", "r²SCAN+rVV10 relaxation, 4 runs (12 atoms, 128 k-points, spin-polarised): from 18 s (5 steps) to 35 s (2 steps) on 16 vCPUs (Intel Xeon), summing to 1.7 min.", "r²SCAN+rVV10 single point with band energies (12 atoms, 144 k-points, bands at 87 k-points): 11 s on 16 vCPUs (Intel Xeon).", "Together these used 1.8 vCPU-hours."]}}